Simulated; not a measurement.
{"formula": "Mg3NiPt2", "space_group": "Cmmm", "property": "Bader charges", "method": {"name": "r²SCAN, with Bader's analysis of the density", "program": "our DFT code", "known_error": "In our tests on over 100 crystals, our DFT code's and VASP's mean charges of an element differed by 0.01 e in the median, and by about 0.3 e at most, in perchlorates, where our DFT code's match a calculation with all the electrons."}, "notes": ["A Bader charge is not an oxidation state: in a salt it's usually smaller, and in an alloy it also counts how the atoms share the space.", "Our own script averages the atoms' charges, and gives any maximum of the density on a bond between two like atoms of a non-metal or metalloid to those atoms.", "Electrons between the atoms, as in an electride, count as an atom's unless the density has a maximum there.", "The values leave out spin–orbit coupling."], "structure": {"cell": {"a": 4.153, "b": 12.472, "c": 3.46}, "sites": [["Mg", "2a", 0, 0, 0], ["Mg", "4i", 0, 0.3348, 0], ["Ni", "2c", 0.5, 0, 0.5], ["Pt", "4j", 0, 0.1633, 0.5]], "relaxed_in": "r²SCAN", "starting_structure": "a calculated one from the Alexandria database"}, "values": {"mean_charges_e": {"Mg": 1.6, "Ni": -0.97, "Pt": -1.92}, "mean_basin_volumes_Å3": {"Mg": 5.2, "Ni": 19.6, "Pt": 27.2}}, "ground_state": {"method": "r²SCAN", "program": "our DFT code", "energy_above_hull_meV_per_atom": 39, "magnetic_order": "none"}, "run_times": {"this_property": ["Our DFT code, r²SCAN single point with Bader charges (6 atoms, 972 k-points): 19 s on 4 vCPUs (AMD EPYC)."]}}